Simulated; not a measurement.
{"formula": "La2Ni3PdGa2", "space_group": "P3m1", "property": "plasma frequency and Fermi velocity", "method": {"name": "r²SCAN", "program": "The DFT code and BoltzTraP2 26.3.1", "known_error": "In our tests on 28 metals, its plasma frequencies missed the measured ones by 13% in the median and were mostly too high, most of all in the magnets Fe and FeSn, at 1.7 and 2.6 times the measured."}, "notes": ["BoltzTraP2 interpolated the bands from 1103 irreducible k-points. The sums over the Fermi surface are at 300 K, without spin–orbit coupling. The plasma frequency is Drude's, unscreened. All electrons are taken to have one mean free path λ, which isn't calculated. Correlations that make electrons heavier are left out."], "structure": {"cell": {"a": 4.237, "c": 9.719}, "sites": [["La", "1a", 0, 0, 0], ["La", "1b", "1/3", "2/3", 0.4895], ["Ni", "1a", 0, 0, 0.2817], ["Ni", "1a", 0, 0, 0.6917], ["Ni", "1b", "1/3", "2/3", 0.203], ["Pd", "1b", "1/3", "2/3", 0.8052], ["Ga", "1c", "2/3", "1/3", 0.2438], ["Ga", "1c", "2/3", "1/3", 0.7278]], "relaxed_in": "r²SCAN", "starting_structure": "a calculated one from the Open Quantum Materials Database"}, "values": {"plasma_frequency_eV": 4.47, "rms_fermi_velocity_1e5_m_per_s": 4.68, "resistivity_times_mean_free_path_1e-16_ohm_m2": 12.5, "lowest_plasma_frequency_eV": 3.29, "highest_plasma_frequency_eV": 4.96, "resistivity_times_mean_free_path_along_best_axis_1e-16_ohm_m2": 10.4, "resistivity_times_mean_free_path_along_worst_axis_1e-16_ohm_m2": 20.8}, "ground_state": {"method": "r²SCAN", "program": "dft", "energy_above_hull_meV_per_atom": 39, "magnetic_order": "none"}, "notes_on_the_results": {"notes": ["The plasma frequency is 4.96 eV in the ab plane and 3.29 along c, with a root mean square of 4.47. On their own k-mesh, these sums have 0.66 states per eV and atom at the Fermi level.", "The resistivity times λ is 10.4 × 10⁻¹⁶ Ω m² in the ab plane and 20.8 along c, with a harmonic mean of 12.5."]}, "run_times": {"this_property": ["r²SCAN single point with band energies (8 atoms, 324 k-points, bands at 68 k-points): 28 s on 4 vCPUs (AMD EPYC).", "r²SCAN single point with band energies, 6 runs (8 atoms, 324 k-points): from 13 s (bands at 168 k-points) to 34 s (bands at 1,103 k-points) on 16 vCPUs (AMD EPYC), summing to 2.5 min.", "BoltzTraP2, band interpolation and Boltzmann transport, 4 runs (8 atoms, 6 bands): from 8 s (68 irreducible k-points) to 15 s (1,103 irreducible k-points) on 4 vCPUs (AMD EPYC), summing to 40 s.", "Together these used 44 vCPU-minutes."]}}